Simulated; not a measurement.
{"formula": "Ba2CuSbO6", "space_group": "I4/mmm", "property": "optical response and colour of a metal", "method": {"name": "r²SCAN", "program": "dft", "known_error": "In our tests on 21 metals, its reflectance near 633 nm missed the measured one by 4 percentage points in the median, but by 19 to 28 in copper, TiN and AuAl₂, and in an earlier test by 38 in VN."}, "notes": ["The spectrum is that of independent particles, without local fields or spin–orbit coupling. The free electrons' damping isn't calculated, but taken as 0.1 eV. The transitions between bands are smeared by 0.1 eV, and their lifetimes, which would smooth peaks and dips, are left out.", "A reflectance is a flat surface's at normal incidence, and the colour is that of its mirror reflection in daylight. They and ε are means over polarisations. The film is free-standing and has that mean ε, and the sunlight is AM1.5G. The sphere is far smaller than the wavelength, and a value for a range is a mean over photon energy. The dip is the lowest clear local minimum from 390 to 750 nm, and its place is only rough.", "Correlation, which makes the electrons of a narrow d band heavier, is left out, so the real plasma energies are probably lower."], "caution": "Some of these results are doubtful; see the notes after them.", "values": {"unscreened_plasma_energy_of_free_electrons_eV": null, "polarisation_of_plasmon_and_onset": "none, as they are those of the mean ε", "lowest_plasmon_eV": null, "interband_onset_eV": 0.58, "reflectance_percent": {"450 nm": 6, "550 nm": 33, "633 nm": 33, "650 nm": 32}, "permittivity_at_633_nm": {"ε1": 1.0, "ε2": 6.9}, "dip_in_reflectance": {"wavelength_nm": 440, "reflectance_percent": 6}, "interband_ε2": {"0.5 eV": 0.28, "0.75 eV": 2.0, "1 eV": 8.4, "1.25 eV": 12, "1.5 eV": 15, "2 eV": 6.8, "3 eV": 1.1, "5 eV": 1.7}, "colour_CIELAB": {"L*": 63, "a*": -9, "b*": 42, "C*": 43}, "sunlight_absorbed_by_an_opaque_piece_percent": 68, "daylight_through_a_10_nm_film_percent": 64, "width_of_hyperbolic_range_eV": 0.0, "absorption_of_a_small_sphere_in_water_um2_per_um3": {"400 to 700 nm": 22, "700 to 1350 nm": 7.0}, "mean_interband_ε2_from_800_to_2500_nm": 8.0}, "structure": {"cell": {"a": 5.537, "c": 8.876}, "sites": [["Ba", "4d", 0, 0.5, 0.25], ["Cu", "2a", 0, 0, 0], ["Sb", "2b", 0, 0, 0.5], ["O", "4e", 0, 0, 0.2834], ["O", "8h", 0.2403, 0.2403, 0]], "relaxed_in": "r²SCAN", "starting_structure": "a calculated one from the Alexandria database"}, "ground_state": {"method": "r²SCAN", "program": "dft", "energy_above_hull_meV_per_atom": 51, "magnetic_order": "none"}, "notes_on_the_results": {"notes": ["In this method it is a semimetal, whose few free carriers depend on how the Fermi level is smeared. Their plasma energy comes out about 0.3 eV, which is too rough to count as a value, and the plasmon gets none either.", "Up to 8 eV, the mean ε₂ of the transitions between bands has local peaks of 16 at 1.4 eV, 2.9 at 3.4 eV and 1.8 at 5.0 eV. It first reaches 1 at 0.58 eV.", "Between 0.5 and 5 eV, a small sphere of it in water absorbs with its most prominent peak at 2.37 eV, where its cross-section for each volume is 42 μm² per μm³ and ε is −2.1 + 3.5i for the polarisation that absorbs most. The sphere's plasmon needs ε₁ near −3.5 and a small ε₂.", "From 2.18 eV to 2.62 eV, ε₁ is negative for one polarisation and positive for another, and that is the widest of several such stretches. But to count as hyperbolic it has to be larger in size than ε₂ in both, and no such range is 0.05 eV wide. Within that stretch it comes nearest at 2.32 eV, where ε is −2.6 + 4.3i across c and 1.3 + 0.50i along c.", "The remaining notes are on the crystal's structure and ground state.", "The crystal's relaxation began in space group C2/m with 10 atoms in the primitive cell, and ended within 0.03 Å of the higher symmetry of space group I4/mmm.", "The ground state's bands, in r²SCAN, touch or overlap only slightly, and that functional can close a real gap."]}, "run_times": {"this_property": ["r²SCAN single point with independent-particle optics (10 atoms, 432 k-points, 98 bands, k·p interpolation between the k-points): 1.7 min on 4 vCPUs (AMD EPYC)."]}}